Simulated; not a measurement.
{"material": "amorphous SiO₂/largely crystalline HfO₂ with an oxide layer of 50% Li and 50% P", "family": "dipole layers between amorphous silica and largely crystalline hafnia", "design": {"dopant": "Li", "codopant": "P", "share": 50}, "added_cations_1e14_per_cm2": {"Li": 3.63, "P": 3.63}, "method": "Learned potentials made this structure. NEP89 quenched the two films, and PET-MAD relaxed them, and then, with every mass set to 25 u, melted the middle of the stack at 5000 K, held it at 3200 K for 4.5 ps, cooled it to 1400 K in 9 ps and then to 100 K, and relaxed it. r²SCAN at 500 eV (PAW, Γ point, dipole correction) then relaxed it for up to 12 steps, towards 0.12 eV/Å. Atoms tagged 0 stayed where the potentials put them, and those tagged 2 moved as one body. The undoped stacks' and crystalline oxides' values were calculated beforehand in the DFT code, with the same PAW files. A threshold shift is the vacuum step of a blank, which is the same stack with a layer of HfO₂, less this stack's. In trials with P alone, no chain of bonds joined the silica to the hafnia in 3 of 16 cells. The shift of such a cell is that of two separate faces with the oxide between them, and not of a bonded gate stack.", "check_against_measurements": "This method missed its check: for six elements, differences between mean shifts were 0.32 V off, where 0.25 was allowed and predicting no change gives 0.44. That supports a large change's direction, and not its size. The other quantities are unchecked. No measured shift was compared for Li. No measured shift was compared for P.", "limits": "There is no silicon channel, gate metal or fixed charge, and the layer was put at the interface by hand. The potentials have no explicit long-range electrostatics. PET-MAD's energies favour large dipoles more than r²SCAN's do, so it probably exaggerates differences between layers. The slab's free faces can set its gap. The melt's height is fixed by an assumed volume for each oxide, which the added thickness mostly repeats.", "note": "This is one small glass. Its step scatters from glass to glass by 0.6 to 1.2 V, depending on the layer, so only the mean of many is a prediction. A state's shares are as the DFT code divides it among the atoms, and another division would give other shares.", "zero_of_the_shifts": "The blank only adds HfO₂ to HfO₂, which should shift nothing, yet its vacuum step lies 0.26 ± 0.05 V from that of the stack with no layer, for an unknown cause. So the zero of these shifts is unsure by about that much, and those from the blank were mostly more negative than the measured ones.", "threshold_shift_of_all_cells_V": {"mean": -0.717, "standard_error": 0.1, "cells": 127, "mean_from_the_stack_with_no_layer": -0.445}, "r2SCAN": {"vacuum_step_hafnia_less_silica_eV": 0.317, "slab_gap_eV": 3.519, "highest_filled_state_shares": {"O": 0.92, "Si": 0.0, "Hf": 0.08, "Li": 0.0, "P": 0.0}, "lowest_empty_state_shares": {"O": 0.69, "Si": 0.26, "Hf": 0.01, "Li": 0.03, "P": 0.0}, "threshold_shift_V": -1.939, "largest_force_left_eV_per_angstrom": 0.07, "dopants": {"Li": {"effective_coordination_number": 2.76, "oxygen_bond_angstrom": 1.939, "share_of_its_oxygens_on_Si": 0.55, "share_of_its_oxygens_on_Hf": 0.27}, "P": {"effective_coordination_number": 3.9, "oxygen_bond_angstrom": 1.537, "share_of_its_oxygens_on_Si": 0.25, "share_of_its_oxygens_on_Hf": 0.62}}, "Si_O_Si_bridges": 44, "oxygens_on_one_Si": 8, "O_O_bonds": 0}, "structure_from_the_learned_potentials": {"cell_angstrom": [10.5, 10.5, 29.0], "elements": "O Si O Si O O O Si Si Si Si O O O O O O O Si O O O O O O O O Si Si O O O Si Si Si Si O O O O O Si O Si Si O O Si O O O Si Si Si O O Si O O O O O O O O O O Si Si O O Si O O O O Hf O Hf O Hf O O O O O O O Hf O O O O Hf O Hf Hf Hf Hf Hf O O O O O O O O Hf Hf O O O O O O O O Hf Hf O O Hf O Hf O O Hf O Hf O Hf O O Hf O Hf O Hf Hf O Hf O O O O O O Li O P Li Li O P O O P O O O O Li P", "tags": "11100011011101111000110011011101001011001111000111100000000100000100000112211211111112122112122122112222121111211122211212222222211211212212112211111111111111111111", "positions_angstrom": [[8.661, 3.493, 11.604], [2.87, 2.111, 12.41], [6.323, 2.625, 9.864], [8.991, 2.382, 6.434], [5.299, 9.043, 7.333], [9.316, 6.219, 5.348], [1.844, 1.06, 13.055], [8.551, 1.852, 11.641], [4.609, 7.704, 7.916], [1.791, 4.725, 11.275], [6.205, 4.855, 13.621], [1.465, 0.04, 10.106], [9.418, 9.768, 7.696], [10.006, 1.362, 12.174], [6.95, 5.616, 9.822], [2.448, 6.181, 11.142], [4.371, 4.985, 9.741], [3.86, 3.095, 8.222], [1.38, 1.75, 6.793], [6.755, 5.609, 5.341], [2.496, 3.667, 12.25], [4.329, 7.716, 9.468], [10.026, 8.776, 5.347], [5.055, 3.831, 6.082], [6.01, 4.4, 12.036], [8.623, 1.314, 10.057], [8.08, 2.36, 7.788], [3.621, 7.263, 10.85], [9.346, 4.91, 11.403], [8.457, 6.112, 12.074], [10.437, 7.407, 7.546], [7.396, 4.393, 14.589], [5.292, 5.45, 6.014], [2.692, 6.386, 6.365], [2.711, 0.928, 9.526], [8.342, 5.941, 8.974], [4.958, 6.646, 11.542], [9.539, 5.353, 9.85], [0.071, 2.704, 6.706], [8.96, 0.892, 5.73], [1.882, 4.136, 9.751], [0.385, 0.318, 13.032], [0.345, 4.918, 11.954], [1.203, 9.116, 10.839], [9.948, 10.167, 6.197], [8.339, 5.241, 7.533], [8.464, 3.611, 5.515], [7.308, 1.71, 9.078], [0.506, 9.384, 12.245], [2.7, 8.575, 11.147], [4.161, 2.2, 13.458], [4.161, 2.634, 6.699], [5.199, 0.071, 7.848], [8.218, 5.172, 5.914], [0.951, 0.298, 6.195], [2.693, 2.35, 6.028], [10.4, 7.28, 5.915], [2.547, 5.174, 7.458], [3.906, 0.121, 8.826], [0.053, 8.477, 9.864], [8.208, 7.57, 8.815], [5.4, 6.366, 7.381], [3.919, 6.022, 5.331], [6.625, 0.3, 8.556], [1.715, 1.569, 8.356], [3.286, 1.664, 10.874], [4.995, 1.237, 6.722], [9.597, 8.398, 8.546], [3.162, 4.442, 8.786], [3.12, 7.67, 7.259], [1.366, 6.71, 5.513], [5.64, 5.358, 10.719], [1.317, 7.808, 15.435], [1.87, 9.702, 23.665], [1.871, 6.204, 23.669], [6.127, 6.125, 16.806], [2.094, 4.375, 19.583], [1.868, 2.702, 23.665], [4.428, 9.946, 18.189], [0.835, 6.265, 20.066], [1.989, 0.94, 19.693], [0.878, 4.577, 17.982], [0.825, 2.632, 20.041], [4.236, 7.903, 18.521], [6.193, 6.251, 19.983], [4.275, 4.454, 21.656], [6.107, 9.588, 19.983], [9.525, 4.46, 21.654], [3.021, 7.953, 23.241], [3.297, 6.031, 19.872], [7.442, 8.376, 17.862], [9.528, 7.952, 21.656], [0.364, 9.462, 16.905], [3.017, 0.953, 23.238], [6.796, 0.955, 21.852], [7.858, 5.688, 16.141], [0.435, 9.702, 22.136], [5.686, 6.204, 22.14], [2.531, 7.934, 19.842], [7.703, 8.132, 19.885], [9.522, 0.959, 21.653], [1.55, 4.454, 21.851], [9.561, 9.706, 23.604], [9.559, 2.707, 23.605], [8.545, 4.7, 17.723], [9.563, 6.204, 23.611], [0.953, 9.714, 20.049], [5.596, 1.189, 18.676], [9.868, 8.603, 15.329], [7.574, 4.551, 19.575], [6.8, 4.456, 21.85], [6.5, 6.506, 13.58], [7.796, 2.658, 20.01], [3.345, 9.827, 19.879], [4.271, 0.954, 21.655], [7.122, 6.204, 23.668], [4.312, 9.705, 23.613], [8.682, 9.759, 19.891], [4.425, 2.675, 18.028], [8.267, 0.955, 23.237], [3.477, 4.547, 17.784], [4.312, 6.202, 23.609], [8.271, 7.953, 23.24], [1.555, 7.954, 21.849], [3.018, 4.452, 23.239], [7.119, 2.706, 23.666], [6.802, 7.953, 21.851], [5.682, 2.705, 22.139], [7.121, 9.703, 23.666], [7.44, 0.759, 19.56], [5.775, 9.759, 16.63], [5.683, 9.703, 22.14], [3.32, 2.764, 19.734], [8.712, 6.361, 19.606], [0.432, 2.704, 22.136], [7.77, 8.503, 12.655], [8.269, 4.455, 23.239], [1.546, 0.953, 21.849], [10.248, 6.129, 18.317], [0.434, 6.205, 22.14], [3.067, 1.043, 17.928], [4.854, 5.975, 18.415], [4.277, 7.96, 21.658], [4.309, 2.704, 23.608], [5.859, 4.05, 18.686], [7.967, 9.317, 15.588], [2.945, 9.267, 16.756], [7.306, 1.318, 12.436], [2.046, 4.428, 16.511], [8.803, 6.948, 14.361], [4.036, 3.165, 14.766], [5.916, 2.354, 11.628], [10.364, 0.981, 9.41], [1.521, 7.553, 17.968], [7.881, 7.111, 13.13], [9.447, 6.973, 16.68], [2.61, 3.454, 15.063], [7.26, 9.598, 16.926], [4.764, 4.493, 14.295], [4.818, 2.564, 15.92], [7.863, 0.351, 17.57], [10.216, 10.341, 14.382], [7.392, 10.223, 13.402], [1.625, 8.568, 16.75]]}, "structure_after_r2SCAN": {"cell_angstrom": [10.5, 10.5, 29.0], "elements": "O Si O Si O O O Si Si Si Si O O O O O O O Si O O O O O O O O Si Si O O O Si Si Si Si O O O O O Si O Si Si O O Si O O O Si Si Si O O Si O O O O O O O O O O Si Si O O Si O O O O Hf O Hf O Hf O O O O O O O Hf O O O O Hf O Hf Hf Hf Hf Hf O O O O O O O O Hf Hf O O O O O O O O Hf Hf O O Hf O Hf O O Hf O Hf O Hf O O Hf O Hf O Hf Hf O Hf O O O O O O Li O P Li Li O P O O P O O O O Li P", "tags": "11100011011101111000110011011101001011001111000111100000000100000100000112211211111112122112122122112222121111211122211212222222211211212212112211111111111111111111", "positions_angstrom": [[8.725, 3.545, 11.582], [2.933, 2.15, 12.397], [6.325, 2.608, 9.894], [8.991, 2.382, 6.434], [5.299, 9.043, 7.333], [9.316, 6.219, 5.348], [1.937, 1.072, 13.044], [8.632, 1.904, 11.643], [4.609, 7.704, 7.916], [1.805, 4.756, 11.276], [6.274, 4.945, 13.616], [1.487, 0.044, 10.102], [9.418, 9.768, 7.696], [10.133, 1.424, 12.073], [6.949, 5.608, 9.792], [2.488, 6.195, 11.134], [4.384, 4.982, 9.732], [3.86, 3.095, 8.222], [1.38, 1.75, 6.793], [6.755, 5.609, 5.341], [2.491, 3.686, 12.24], [4.34, 7.739, 9.462], [10.026, 8.776, 5.347], [5.055, 3.831, 6.082], [6.066, 4.448, 12.035], [8.633, 1.338, 10.063], [8.08, 2.36, 7.788], [3.647, 7.284, 10.85], [9.373, 4.982, 11.404], [8.482, 6.199, 12.03], [10.437, 7.407, 7.546], [7.491, 4.49, 14.544], [5.292, 5.45, 6.014], [2.692, 6.386, 6.365], [2.723, 0.94, 9.528], [8.342, 5.941, 8.974], [4.991, 6.67, 11.515], [9.56, 5.383, 9.835], [0.071, 2.704, 6.706], [8.96, 0.892, 5.73], [1.88, 4.158, 9.751], [0.456, 0.38, 13.002], [0.372, 5.007, 11.955], [1.218, 9.126, 10.835], [9.948, 10.167, 6.197], [8.339, 5.241, 7.533], [8.464, 3.611, 5.515], [7.315, 1.708, 9.093], [0.536, 9.422, 12.241], [2.716, 8.587, 11.14], [4.258, 2.275, 13.388], [4.161, 2.634, 6.699], [5.199, 0.071, 7.848], [8.218, 5.172, 5.914], [0.951, 0.298, 6.195], [2.693, 2.35, 6.028], [10.4, 7.28, 5.915], [2.547, 5.174, 7.458], [3.906, 0.121, 8.826], [0.068, 8.482, 9.858], [8.208, 7.57, 8.815], [5.4, 6.366, 7.381], [3.919, 6.022, 5.331], [6.625, 0.3, 8.556], [1.715, 1.569, 8.356], [3.299, 1.703, 10.846], [4.995, 1.237, 6.722], [9.597, 8.398, 8.546], [3.162, 4.442, 8.786], [3.12, 7.67, 7.259], [1.366, 6.71, 5.513], [5.654, 5.364, 10.714], [1.484, 7.918, 15.363], [2.064, 9.768, 23.63], [2.066, 6.271, 23.635], [6.271, 6.21, 16.767], [2.245, 4.437, 19.551], [2.063, 2.768, 23.631], [4.602, 10.014, 18.187], [1.007, 6.342, 20.015], [2.155, 0.993, 19.667], [1.009, 4.647, 17.953], [1.014, 2.704, 20.006], [4.391, 7.969, 18.486], [6.357, 6.328, 19.939], [4.47, 4.521, 21.621], [6.274, 9.649, 19.936], [9.719, 4.526, 21.62], [3.215, 8.019, 23.206], [3.465, 6.091, 19.843], [7.646, 8.449, 17.814], [9.723, 8.018, 21.621], [0.517, 9.528, 16.857], [3.212, 1.019, 23.203], [6.99, 1.021, 21.818], [7.993, 5.766, 16.121], [0.629, 9.769, 22.101], [5.88, 6.27, 22.105], [2.698, 7.998, 19.811], [7.87, 8.191, 19.852], [9.716, 1.025, 21.618], [1.744, 4.521, 21.816], [9.756, 9.773, 23.569], [9.754, 2.773, 23.571], [8.688, 4.784, 17.675], [9.757, 6.27, 23.577], [1.123, 9.77, 19.996], [5.766, 1.265, 18.663], [10.012, 8.67, 15.305], [7.719, 4.631, 19.539], [6.994, 4.522, 21.815], [6.544, 6.596, 13.541], [7.924, 2.745, 19.988], [3.518, 9.895, 19.864], [4.466, 1.02, 21.621], [7.317, 6.27, 23.634], [4.507, 9.771, 23.579], [8.839, 9.82, 19.876], [4.584, 2.745, 18.018], [8.461, 1.021, 23.203], [3.61, 4.602, 17.737], [4.507, 6.268, 23.574], [8.466, 8.02, 23.205], [1.749, 8.02, 21.815], [3.212, 4.518, 23.205], [7.313, 2.772, 23.632], [6.997, 8.019, 21.817], [5.876, 2.772, 22.105], [7.315, 9.769, 23.631], [7.602, 0.832, 19.555], [5.949, 9.838, 16.621], [5.877, 9.769, 22.106], [3.507, 2.844, 19.712], [8.883, 6.426, 19.565], [0.627, 2.771, 22.102], [7.797, 8.6, 12.613], [8.464, 4.521, 23.204], [1.741, 1.02, 21.814], [10.415, 6.21, 18.277], [0.629, 6.271, 22.105], [3.241, 1.112, 17.91], [4.991, 6.04, 18.392], [4.472, 8.026, 21.624], [4.503, 2.77, 23.573], [6.008, 4.135, 18.644], [8.126, 9.432, 15.556], [3.1, 9.345, 16.732], [7.432, 1.381, 12.505], [2.162, 4.447, 16.493], [8.872, 7.054, 14.3], [4.13, 3.216, 14.73], [6.0, 2.376, 11.718], [10.407, 1.051, 9.499], [1.676, 7.608, 17.898], [7.922, 7.212, 13.097], [9.605, 7.046, 16.611], [2.697, 3.477, 15.004], [7.434, 9.685, 16.913], [4.83, 4.565, 14.274], [4.926, 2.606, 15.857], [8.034, 0.432, 17.559], [10.259, 10.456, 14.348], [7.555, 10.31, 13.57], [1.787, 8.641, 16.702]]}, "run_times": ["melt and quench of 2 cells with the learned potential PET-MAD, 64 runs (164 atoms): 2,331 to 5,961 s each on 4 vCPUs (AMD EPYC, Intel Xeon).", "r²SCAN relaxation, 128 runs (164 atoms): 110 to 1,378 s each on 16 vCPUs (AMD EPYC, Intel Xeon).", "HSE06 single point, 4 runs (164 atoms): 411 to 694 s each on 16 vCPUs (AMD EPYC, Intel Xeon)."]}